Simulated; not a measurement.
{"formula": "LiGe3P3", "space_group": "Pmc2_1", "property": "effective masses", "method": {"name": "r²SCAN without spin–orbit coupling or phonons, as the bare bands' conductivity masses, averaged over each edge's carriers at 300 K", "program": "The DFT code and BoltzTraP2 26.3.1", "known_error": "In our tests against HSE06 with spin–orbit coupling, r²SCAN's mean masses were 8% off for the electrons of 12 semiconductors and 13% off for the holes of nine, which were mostly too light."}, "notes": ["A carrier's mass is the harmonic mean over directions.", "The distance to the next band is the least at one k-point, among the states within 0.1 eV of the edge.", "Coordinates of k are in the reciprocal axes of the conventional cell.", "The remaining notes are on the crystal's structure and ground state.", "The gap in r²SCAN is typically 20 to 30% too narrow, by our tests."], "structure": {"cell": {"a": 3.616, "b": 7.983, "c": 10.037}, "sites": [["Li", "2a", 0, 0.1412, 0], ["Ge", "2a", 0, 0.1863, 0.2817], ["Ge", "2a", 0, 0.4942, 0.359], ["Ge", "2b", 0.5, 0.297, 0.5956], ["P", "2a", 0, 0.2541, 0.737], ["P", "2b", 0.5, 0.1009, 0.4253], ["P", "2b", 0.5, 0.4365, 0.0026]], "relaxed_in": "r²SCAN", "starting_structure": "a calculated one, made by putting other elements into a structure from the Materials Project or the Crystallography Open Database and relaxing it with the learned potential PET-OMat"}, "values": {"electron_mass_mₑ": 0.36, "electron_masses_by_direction_mₑ": {"along c": 0.31, "along a": 0.38, "along b": 0.41}, "electron_density_of_states_mass_mₑ": 0.35, "effective_density_of_conduction_states_at_300_K_per_cm3": 5.2e+18, "conduction_bottom_at": "zone-boundary point k = (0.5, 0, 0)", "distance_to_the_next_conduction_band_eV": 0.44, "hole_mass_mₑ": 0.49, "hole_masses_by_direction_mₑ": {"along c": 0.26, "along b": 0.7, "along a": 1.2}, "hole_density_of_states_mass_mₑ": 0.58, "effective_density_of_valence_states_at_300_K_per_cm3": 1.1e+19, "valence_top_at": "zone-boundary point k = (0, 0.5, 0)", "distance_to_the_next_valence_band_eV": 0.44}, "ground_state": {"method": "r²SCAN", "program": "dft", "energy_above_hull_meV_per_atom": 3, "magnetic_order": "none"}, "run_times": {"this_property": ["r²SCAN single point with band energies (14 atoms, 40 k-points, bands at 46 k-points): 33 s on 4 vCPUs (Intel Xeon).", "r²SCAN single point with band energies, 5 runs (14 atoms, 40 k-points): from 10 s (bands at 249 k-points) to 32 s (bands at 320 k-points) on 16 vCPUs, summing to 1.7 min.", "BoltzTraP2, band interpolation and Boltzmann transport (14 atoms, 4 bands, 641 irreducible k-points): 16 s on 4 vCPUs (Intel Xeon).", "Together these used 30 vCPU-minutes."]}}